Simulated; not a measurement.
{"formula": "FeCoAl2", "space_group": "I4/mmm", "property": "surface energy and work function", "of": {"face": "(1 0 1)", "terminations": ["Fe, with Al at 0.83 Å beneath it as cut", "Al, with Co at 0.83 Å beneath it as cut"]}, "method": {"name": "r²SCAN on a slab", "program": "dft", "known_error": "In our r²SCAN tests on four faces of Fe and Ni, work functions were 0.25 to 1.0 eV too low, and Fe's mean surface energy matched measurement; other magnets' are untested."}, "notes": ["The slab was started in the crystal's magnetic order, and no other was tried at the face.", "The surface stress is rough: in our test on one face of a metal, it went from 0.8 to 1.9 N/m with the mesh and the thickness.", "The moments are sizes, for each element's outermost atoms, however deep those lie. Each is within a sphere whose radius is about 0.4 of its atom's shortest bond, so a change in that bond at the face changes the value by that alone.", "The cut breaks 27.8 Fe–Al (2.50 Å), 13.9 Al–Al (2.77 Å), 13.9 Co–Al (2.50 Å) and 13.9 Fe–Co (2.77 Å) bonds per nm², for the two new faces together.", "The slab's two sides differ, so its energy and stress are their means, and any pair of numbers is in the order of the terminations.", "The slab is bare and stoichiometric. A learned potential (PET-OMat) chose its cut and starting positions, from which r²SCAN relaxed it, with its middle held. A reconstruction may have been missed, and no other thickness was tried.", "The remaining notes are on the crystal's structure and ground state.", "r²SCAN puts the magnetic metals Cr, Fe and Co too low in energy beside many of their compounds, so one that has been made can seem unstable, most of all where that element is among its competing phases.", "r²SCAN can give a metal moments that are too large, or that the real one lacks, and can choose the wrong order."], "caution": "Some of these results are doubtful; see the notes after them.", "values": {"mean_surface_energy_J_per_m2": 2.62, "work_function_eV": [3.8, 4.61], "mean_tensile_surface_stress_averaged_over_directions_N_per_m": 1.3, "outer_atoms_move_out_from_slab_middle_A": [{"Fe": -0.12}, {"Al": -0.04}], "moment_within_spheres_of_topmost_atoms_μB": [{"Fe": 2.73, "Co": 0.01}, {"Fe": 1.96, "Co": 0.86}], "their_moment_within_spheres_in_the_crystal_μB": [{"Fe": 1.96, "Co": 0.7}, {"Fe": 1.96, "Co": 0.7}]}, "structure": {"cell": {"a": 3.921, "c": 6.2}, "sites": [["Fe", "2a", 0, 0, 0], ["Co", "2b", 0, 0, 0.5], ["Al", "4d", 0, 0.5, 0.25]], "relaxed_in": "r²SCAN", "starting_structure": "a calculated one from the Open Quantum Materials Database", "slab": {"atoms": 32, "thickness_A": 13.3, "surface_cell": {"a": 3.92, "b": 7.34, "gamma": 90.0}}}, "ground_state": {"method": "r²SCAN", "program": "dft", "energy_above_hull_meV_per_atom": 25, "magnetic_order": "antiferromagnetic"}, "notes_on_the_results": {"notes": ["Those differ slightly, which adds to the error of any difference between the runs, and can by itself fail a check.", "Another cut of this face gives 2.33 J/m².", "The remaining notes are on the crystal's structure and ground state.", "The crystal's relaxation began in space group Fm-3m with 4 atoms in the primitive cell, and didn't keep that symmetry.", "Another structure of this formula, one built by analogy with a form of CoNiAl₂, in space group P4/mmm, lies 10 meV per atom below the crystal.", "Against the structure on which the magnetic orders were first compared, the lowest one's relaxation strains the crystal by up to 8.7%."]}, "run_times": {"this_property": ["The learned potential PET-OMat, first guess at the structure, which DFT may not use (8 atoms): 11 s on 4 vCPUs (AMD EPYC).", "The learned potential PET-OMat, screening and relaxations of candidate slabs, 3 runs (at most 96 atoms): from 25 s (1 face) to 3.1 min (14 faces) on 16 vCPUs (AMD EPYC), summing to 4.2 min.", "r²SCAN relaxation in a fixed cell, 3 runs (spin-polarised, cell with vacuum, 5 steps): from 69 s (48 atoms, 35 k-points) to 3.4 min (64 atoms, 25 k-points) on 16 vCPUs (AMD EPYC), summing to 5.8 min.", "r²SCAN single point, 8 runs (spin-polarised): from 11 s (8 atoms, 2,156 k-points) to 4.4 min (64 atoms, 56 k-points, cell with vacuum) on 16 vCPUs, summing to 12 min.", "r²SCAN relaxation in a fixed cell, with its SCF unconverged (16 atoms, 100 k-points, spin-polarised, cell with vacuum): 2.0 min on 16 vCPUs (AMD EPYC).", "r²SCAN relaxation in a fixed cell (16 atoms, 100 k-points, spin-polarised, cell with vacuum, 5 steps): 9.0 min on 16 vCPUs (AMD EPYC).", "Together these used 8.8 vCPU-hours.", "These runs were for 4 cuts of its faces together."]}}